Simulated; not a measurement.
{"formula": "Ca2Pt4AlSi3", "space_group": "P-4m2", "property": "relaxed structure and formation energy", "method": {"name": "r²SCAN", "program": "our DFT code", "known_error": "On alloys and other crystals with few anions or none in our tests, it missed measured formation enthalpies by 0.05 eV per atom and volumes by 1.5% on average. Its competing phases and elements may have used any of our builds. Put on one zero, their energies agreed within 0.13 meV per atom in nine of ten, but about one magnetic run in fifty ended in another state."}, "notes": ["A learned potential took the relaxation's first steps, and DFT finished it. No distortion of lower symmetry was looked for, except any that an order of spins or orbitals brings, so the crystal may be unstable against one.", "The values with spin–orbit coupling rest on a further run, with no atom moved. All the others leave it out. In our tests on six compounds, our DFT code and VASP differed by 0.01 eV per atom on average in the coupling's effect on the formation energy.", "The hull is built from a list of measured and predicted phases of these elements, in the same method. Most of those were relaxed by a learned potential and then loosely by DFT, which in a few left the potential's cell as it was.", "In our tests the cohesive energies of 22 transition metals missed by 0.4 eV per atom on average, and a compound carries its elements' errors in proportion.", "The states at the Fermi level are averaged over about 0.1 eV.", "A label such as Pt1 counts that element's sites, in the structure's order.", "The formation energy is relative to fcc Ca, fcc Pt, fcc Al and diamond Si.", "Our list of phases has no other structure of this formula, so none was compared."], "caution": "Some of these results are doubtful; see the notes after them.", "structure": {"cell": {"a": 4.154, "c": 10.185}, "sites": [["Ca", "2g", 0, 0.5, 0.2496], ["Pt", "1a", 0, 0, 0], ["Pt", "1b", 0.5, 0.5, 0], ["Pt", "2g", 0, 0.5, 0.6354], ["Al", "1c", 0.5, 0.5, 0.5], ["Si", "1d", 0, 0, 0.5], ["Si", "2g", 0, 0.5, 0.8695]], "relaxed_in": "r²SCAN", "before_relaxation": {"source": "a calculated one from the Alexandria database", "space_group": "P-4m2", "cell": {"a": 4.173, "c": 10.28}, "sites": [["Ca", "2g", 0, 0.5, 0.2495], ["Pt", "1a", 0, 0, 0], ["Pt", "1b", 0.5, 0.5, 0], ["Pt", "2g", 0, 0.5, 0.6354], ["Al", "1c", 0.5, 0.5, 0.5], ["Si", "1d", 0, 0, 0.5], ["Si", "2g", 0, 0.5, 0.869]]}}, "values": {"formation_energy_eV_per_atom": -1.054, "energy_above_hull_meV_per_atom": 0, "cohesive_energy_eV_per_atom": 5.5, "band_gap_eV": 0.0, "states_at_fermi_level_per_eV_per_atom": 0.51, "unenhanced_sommerfeld_coefficient_mJ_per_K2_per_mol_of_atoms": 1.19, "density_g_per_cm3": 9.18, "volume_Å3_per_atom": 17.57, "magnetic_order": "none", "formation_energy_with_spin_orbit_eV_per_atom": -1.041, "band_gap_with_spin_orbit_eV": 0.0, "states_at_fermi_level_with_spin_orbit_per_eV_per_atom": 0.53, "dimensions_of_bonding": 3, "is_polar": false, "nearest_neighbours_Å": {"Pt–Si": 2.38, "Pt–Al": 2.49, "Ca–Pt": 3.16}, "neighbours": {"Ca": "8 Pt (4 at 3.16 and 4 at 3.28 Å), 6 Si (4 at 3.18 and 2 at 3.29 Å) and 2 Al at 3.29 Å [1 more Si at 3.87 Å]", "Pt1 and Pt2": "4 Si at 2.47 Å, 4 Pt at 2.94 Å and 4 Ca at 3.28 Å", "Pt3": "3 Si (1 at 2.38 and 2 at 2.49 Å), 2 Al at 2.49 Å and 4 Ca at 3.16 Å", "Al": "4 Pt at 2.49 Å, 4 Si at 2.94 Å and 4 Ca at 3.29 Å [distorted cuboctahedron]", "Si1": "4 Pt at 2.49 Å, 4 Al at 2.94 Å and 4 Ca at 3.29 Å [distorted cuboctahedron]", "Si2": "5 Pt (1 at 2.38 and 4 at 2.47 Å) and 4 Ca at 3.18 Å"}, "shortest_distances_of_other_pairs_Å": {"Si–Si": 3.96}, "lowest_mixture_of_other_formulas": [{"formula": "CaPt2Si2", "space_group": "P4/nmm", "share_of_atoms": 0.5, "formation_energy_eV_per_atom": -1.013, "structure_is_by_analogy": true}, {"formula": "CaPt2AlSi", "space_group": "P4/nmm", "share_of_atoms": 0.5, "formation_energy_eV_per_atom": -1.085, "structure_is_from": "OQMD"}], "energy_above_that_mixture_meV_per_atom": -5}, "notes_on_the_results": {"notes": ["In a separate calculation of its elastic constants at 0 K, a strain lowered the structure's energy, so it came out mechanically unstable. These values are for it undistorted.", "The relaxed crystal is itself among the listed phases, one from Alexandria.", "No lower state came from starting with parallel or opposed spins."]}, "run_times": {"relaxation_and_ground_state": ["The learned potential PET-MAD, first guess at the structure, which DFT may not use (10 atoms): 14 s on 4 vCPUs (AMD EPYC).", "Our DFT code, r²SCAN single point, 10 runs: from 11 s (10 atoms, 196 k-points, light settings) to 79 s (20 atoms, 98 k-points, spin-polarised, light settings) on 4 vCPUs (AMD EPYC), summing to 4.2 min.", "Our DFT code, r²SCAN single point, 2 runs (20 atoms, spin-polarised, light settings): 23 s (108 k-points) and 33 s (128 k-points) on 16 vCPUs (AMD EPYC).", "Our DFT code, r²SCAN relaxation, 2 runs (10 atoms, 4 steps): 11 s (256 k-points) and 17 s (486 k-points) on 16 vCPUs (AMD EPYC).", "Our DFT code, r²SCAN single point with band energies (10 atoms, 256 k-points, bands at 126 k-points): 15 s on 16 vCPUs (AMD EPYC).", "Our DFT code, r²SCAN single point with density of states (10 atoms, 147 k-points, 1,176-point k-mesh for the density of states): 23 s on 4 vCPUs (AMD EPYC).", "Our DFT code, r²SCAN+SOC single point with density of states (10 atoms, 147 k-points, 1,176-point k-mesh for the density of states): 59 s on 16 vCPUs (AMD EPYC).", "Together these used 61 vCPU-minutes."]}}